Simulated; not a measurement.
{"material": "TaN on Cd₂SeTe(110)", "family": "semiconductors under one contact", "design": {"semiconductor": "Cd2SeTe", "face": "(110)", "contact": "TaN"}, "name": "TaN on Cd₂SeTe(110)", "semiconductor": "Cd2SeTe", "semiconductor_face": "(110)", "contact": "TaN", "contact_structure": "rock salt", "contact_space_group": "Fm-3m", "spin": "none, so any magnetic order is left out", "terminating_element": null, "segregated_element": null, "method": "Periodic cells of alternating semiconductor and contact, each with two interfaces and its own orientation of the contact, which takes the strain. The learned potential PET-MAD chose each cell's endings and arrangement. Our DFT code then relaxed all but the semiconductor's middle in r²SCAN (PAW, 480 eV). A barrier joins r²SCAN's Fermi level to the bulk's HSE06 band edges through the electrostatic potential in that middle, with spin–orbit coupling in the valence edge. It and the interface energy are means of the cell's two interfaces. The interface energy is against the bulk semiconductor and the strained contact, whose strain energy is the learned potential's, at the chemical potentials given, which are in the middle of any range that is left free, and against the pure element for any added atoms. That with no reservoir has each cell at the potentials that favour it least, of those that the two crystals allow with the difference between the two mixed elements held as given. A relaxation has settled once its forces are under 0.12 eV/Å and the next step promises under 0.03 eV, or once they are under 0.35 eV/Å and two steps have gained under 0.03 eV.", "check_against_measurements": {"summary": "The calculated electron barriers were compared with 84 published values, for cleanly laid metals and a few silicides on 16 semiconductors, and their difference between two semiconductors under one contact was 0.42 eV off (root mean square), or 0.38 eV without two partly finished cases. Diamond, SiC, GaN and ZnO were then set aside, as their barriers had been 0.6 to 1.2 eV off in separate checks of changing the contact, and on the other eleven it was 0.30 eV off, against 0.58 eV for predicting none, with barriers that were 0.16 eV too low on average, and nearly 0.4 eV on ZnS, ZnTe and CdTe. The difference between two contacts on one III–V crystal was worse than predicting none, and so was that between two nitrides or other such compounds on Si or Ge. On Ge, counting a later comparison, six of the seven contacts that were calculated under 0.35 eV measure 0.49 to 0.60. The ordered alloys, InAs, GaSb, AlSb, AlP, BP, BAs, BeTe, CdSe, the polar faces of CdS, compound contacts on any of these but Si and Ge, hole barriers, interface energies and the effect of changing the face are unchecked.", "properties": {"electron barrier": {"bar": "missed, with an error in a change of 0.42 eV, against a bar of 0.40 and 1.50 for predicting no change, once two partly finished cases are counted", "least_change_taken_as_resolved": "0.45 eV"}}, "failed": {"a barrier's change between two contacts on one III–V crystal": "an error in a change of 0.22 eV, against a bar of 0.40 and 0.17 for predicting no change", "a barrier's change between two nitrides or other such compounds on Si or Ge": "an error in a change of 0.36 eV, against a bar of 0.40 and 0.26 for predicting no change"}}, "notes": ["every interface is clean and at 0 K; the search lets the outer 3 to 4 Å of each crystal mix, which for a reactive metal can take up most or all of the contact, as that may be only 11 Å thick", "the search is short and can miss the lowest arrangement, and the barriers have no image lowering or band bending", "the k-mesh is shifted to leave out the zone's centre, so states at a band's very edge aren't sampled; a negative barrier means that the Fermi level lies in the band, and its size is rough", "VASP supplied the band edges' small steps from the k-mesh to the true extrema, and the spin–orbit shift", "the two mixed elements' chemical potentials differ as the energies of formation of CdSe and CdTe do, or as nearly as the contact allows", "Cd₂SeTe is an ordered crystal, which stands for the alloy with equal parts", "a parent compound's calculated gap is 0.2 to 0.4 eV too narrow, so this crystal's is probably narrower than the real alloy's"], "caution": "Some of these results are doubtful; see the notes after them.", "electron_barrier_eV": -0.03, "hole_barrier_eV": 1.13, "hse06_band_gap_eV": 1.1, "interface_energy_J_per_m2": null, "interface_energy_with_no_reservoir_J_per_m2": null, "values_are": "means over the cells", "cells_without_a_result": 0, "barrier_standard_error_eV": 0.18, "barrier_standard_error_is": "from these cells' scatter", "chemical_potentials_against_the_elements_eV": {"Cd": -0.55, "Se": -0.95, "Te": -0.55, "Ta": -0.96, "N": -0.96}, "cells": [{"contact_face": "(110)", "contact_strains_percent": [2.4, 1.7], "area_angstrom2": 56.9, "formula": "Cd21N36Se13Ta33Te12", "electron_barrier_eV": 0.11, "hole_barrier_eV": 0.98, "interface_energy_J_per_m2": null, "rough_electron_barriers_at_the_semiconductors_upper_and_lower_faces_from_the_field_in_its_middle_eV": [-0.23, 0.45], "depth_of_the_deepest_atom_whose_bonding_differs_from_the_bulks_angstrom": 4.7, "k_mesh": [4, 4, 1], "largest_force_eV_per_angstrom": 0.1, "relaxation_settled": true, "thickest_mixed_layer_angstrom": 0.0, "contact_atoms": 69, "contact_atoms_over_3.6_angstrom_from_the_semiconductors": 52, "structure_from_the_learned_potential": {"lattice_angstrom": [[4.501, 6.324, 0.0], [-4.501, 6.324, 0.0], [-0.027, 5.179, 39.886]], "species": ["Ta", "Ta", "Ta", "Ta", "N", "N", "N", "N", "Ta", "Ta", "N", "N", "N", "N", "Ta", "Ta", "N", "N", "N", "N", "Ta", "Ta", "Se", "Te", "Te", "Cd", "Se", "Cd", "Se", "Cd", "Te", "Te", "Cd", "Cd", "Se", "Cd", "Se", "Cd", "Cd", "Te", "Cd", "Te", "Se", "Cd", "Se", "Cd", "Cd", "Te", "Cd", "Te", "Se", "Cd", "Se", "Cd", "Cd", "Te", "Cd", "Te", "Se", "Cd", "Se", "Cd", "Cd", "Cd", "Te", "Te", "Se", "Se", "Ta", "Ta", "N", "Ta", "N", "N", "N", "Ta", "Ta", "N", "Ta", "Ta", "N", "N", "N", "N", "N", "N", "N", "Ta", "Ta", "Ta", "Ta", "Ta", "Ta", "Ta", "Ta", "N", "N", "N", "N", "Ta", "Ta", "Ta", "Ta", "N", "N", "N", "N", "Ta", "Ta", "Ta", "Ta", "N", "N", "N", "N"], "cartesian_positions_angstrom": [[2.47, 4.172, -19.202], [-2.05, 7.414, -19.157], [-2.133, 4.221, -19.08], [2.364, 7.261, -19.031], [0.133, 4.134, -19.142], [0.143, 10.557, -19.169], [0.107, 7.277, -19.155], [0.132, 1.069, -19.115], [-0.012, 5.743, -17.556], [0.003, 12.05, -17.558], [-2.294, 8.914, -17.668], [-2.193, 5.825, -17.627], [2.289, 5.733, -17.548], [2.315, 8.912, -17.559], [-0.052, 2.563, -17.459], [2.351, 4.045, -16.365], [0.282, 4.174, -16.333], [-0.154, 7.378, -16.301], [0.32, 0.993, -16.307], [-0.059, 10.485, -16.214], [0.997, 8.886, -16.047], [-2.211, 7.068, -15.892], [-2.11, 5.292, -14.285], [-2.208, 9.06, -13.916], [2.165, 7.892, -13.696], [0.128, 6.13, -13.104], [-0.004, 11.297, -11.341], [2.003, 9.618, -11.336], [-0.071, 4.619, -11.005], [2.379, 3.53, -10.994], [2.261, 7.904, -9.081], [-2.248, 7.891, -9.025], [0.006, 12.489, -9.011], [0.021, 6.247, -8.866], [-0.0, 11.062, -6.741], [2.26, 3.25, -6.767], [-0.009, 4.701, -6.699], [-2.272, 3.225, -6.798], [0.0, 12.537, -4.5], [-2.25, 7.905, -4.5], [0.0, 6.213, -4.5], [2.25, 7.905, -4.5], [0.0, 11.068, -2.25], [2.25, 3.273, -2.25], [0.0, 4.744, -2.25], [-2.25, 3.273, -2.25], [0.0, 12.537, 0.0], [-2.25, 7.905, 0.0], [0.0, 6.213, 0.0], [2.25, 7.905, 0.0], [0.0, 11.068, 2.25], [2.25, 3.273, 2.25], [0.0, 4.744, 2.25], [-2.25, 3.273, 2.25], [0.0, 12.537, 4.5], [-2.25, 7.905, 4.5], [0.0, 6.213, 4.5], [2.25, 7.905, 4.5], [0.052, 10.985, 6.646], [2.244, 3.368, 6.69], [-0.045, 4.689, 6.661], [-2.235, 3.109, 6.849], [-0.08, 12.349, 8.934], [0.06, 6.06, 8.969], [2.258, 7.86, 9.282], [-2.294, 7.873, 9.293], [-2.23, 4.58, 9.75], [2.241, 4.652, 9.802], [-2.284, 6.242, 11.643], [2.149, 3.114, 11.764], [0.029, 3.019, 11.754], [-2.083, 3.055, 11.821], [-0.018, 9.386, 11.868], [-4.301, 6.205, 11.928], [-0.241, 6.22, 11.941], [0.038, 7.809, 13.109], [-0.15, 10.965, 13.161], [2.181, 7.742, 13.181], [-0.051, 4.611, 13.189], [-0.152, 1.429, 13.181], [-2.319, 4.686, 13.227], [2.184, 4.602, 13.263], [-2.281, 7.787, 13.246], [0.166, 9.42, 14.741], [0.181, 2.972, 14.752], [0.155, 12.548, 14.792], [0.144, 6.194, 14.763], [2.375, 6.208, 14.677], [-2.106, 3.071, 14.741], [-2.089, 9.307, 14.789], [-2.105, 6.223, 14.784], [-0.132, 4.586, 16.232], [-0.137, 7.803, 16.228], [-0.143, 10.948, 16.264], [-0.145, 1.472, 16.285], [2.081, 7.788, 16.225], [-2.422, 4.652, 16.276], [-2.426, 7.773, 16.331], [2.082, 4.597, 16.249], [-2.114, 6.204, 17.807], [-2.125, 9.37, 17.826], [2.391, 6.197, 17.726], [2.393, 9.362, 17.738], [0.173, 9.337, 17.722], [0.163, 12.527, 17.777], [0.168, 3.054, 17.799], [0.166, 6.217, 17.692], [-0.115, 1.447, 19.329], [-0.156, 4.687, 19.254], [-0.162, 7.777, 19.243], [-0.167, 10.9, 19.233], [2.06, 4.683, 19.276], [2.072, 7.785, 19.188], [-2.446, 4.597, 19.239], [-2.423, 7.753, 19.337]]}, "structure_relaxed_in_r2scan": {"lattice_angstrom": [[4.501, 6.324, 0.0], [-4.501, 6.324, 0.0], [-0.043, 5.031, 39.848]], "species": ["Ta", "Ta", "Ta", "Ta", "N", "N", "N", "N", "Ta", "Ta", "N", "N", "N", "N", "Ta", "Ta", "N", "N", "N", "N", "Ta", "Ta", "Se", "Te", "Te", "Cd", "Se", "Cd", "Se", "Cd", "Te", "Te", "Cd", "Cd", "Se", "Cd", "Se", "Cd", "Cd", "Te", "Cd", "Te", "Se", "Cd", "Se", "Cd", "Cd", "Te", "Cd", "Te", "Se", "Cd", "Se", "Cd", "Cd", "Te", "Cd", "Te", "Se", "Cd", "Se", "Cd", "Cd", "Cd", "Te", "Te", "Se", "Se", "Ta", "Ta", "N", "Ta", "N", "N", "N", "Ta", "Ta", "N", "Ta", "Ta", "N", "N", "N", "N", "N", "N", "N", "Ta", "Ta", "Ta", "Ta", "Ta", "Ta", "Ta", "Ta", "N", "N", "N", "N", "Ta", "Ta", "Ta", "Ta", "N", "N", "N", "N", "Ta", "Ta", "Ta", "Ta", "N", "N", "N", "N"], "cartesian_positions_angstrom": [[2.458, 4.098, -19.133], [-2.038, 7.417, -19.081], [-2.069, 4.221, -19.114], [2.427, 7.106, -18.95], [0.165, 4.004, -19.09], [0.148, 10.525, -19.135], [0.136, 7.175, -19.093], [0.16, 1.047, -19.089], [0.014, 5.615, -17.53], [-0.051, 11.91, -17.523], [-2.27, 8.849, -17.597], [-2.156, 5.761, -17.602], [2.27, 5.657, -17.484], [2.366, 8.828, -17.538], [-0.054, 2.42, -17.38], [2.383, 4.003, -16.285], [0.27, 4.052, -16.294], [-0.12, 7.254, -16.271], [0.338, 0.875, -16.288], [-0.036, 10.334, -16.186], [1.04, 8.762, -16.051], [-2.156, 6.955, -15.873], [-2.14, 5.176, -14.275], [-2.287, 8.94, -13.855], [2.188, 7.789, -13.684], [0.024, 6.181, -13.089], [0.007, 11.286, -11.329], [2.01, 9.596, -11.355], [-0.094, 4.626, -10.986], [2.366, 3.552, -11.019], [2.249, 7.895, -9.071], [-2.266, 7.907, -9.026], [-0.0, 12.472, -9.005], [-0.006, 6.241, -8.857], [-0.001, 11.062, -6.726], [2.256, 3.261, -6.772], [-0.015, 4.703, -6.686], [-2.274, 3.233, -6.804], [0.0, 12.537, -4.5], [-2.25, 7.905, -4.5], [0.0, 6.213, -4.5], [2.25, 7.905, -4.5], [0.0, 11.068, -2.25], [2.25, 3.273, -2.25], [0.0, 4.744, -2.25], [-2.25, 3.273, -2.25], [0.0, 12.537, 0.0], [-2.25, 7.905, 0.0], [0.0, 6.213, 0.0], [2.25, 7.905, 0.0], [0.0, 11.068, 2.25], [2.25, 3.273, 2.25], [0.0, 4.744, 2.25], [-2.25, 3.273, 2.25], [0.0, 12.537, 4.5], [-2.25, 7.905, 4.5], [0.0, 6.213, 4.5], [2.25, 7.905, 4.5], [0.086, 11.006, 6.657], [2.226, 3.538, 6.525], [-0.086, 4.745, 6.708], [-2.219, 3.086, 6.883], [-0.065, 12.176, 9.107], [0.072, 5.846, 9.271], [2.252, 7.669, 9.241], [-2.294, 7.756, 9.162], [-2.247, 4.405, 9.756], [2.281, 4.362, 9.68], [-2.32, 6.364, 11.486], [2.06, 2.904, 11.728], [0.009, 2.902, 11.727], [-2.057, 2.836, 11.827], [-0.056, 9.198, 11.898], [-4.244, 6.012, 11.893], [-0.302, 6.022, 11.85], [0.045, 7.603, 13.063], [-0.141, 10.822, 13.143], [2.158, 7.46, 13.04], [-0.078, 4.501, 13.217], [-0.155, 1.289, 13.199], [-2.287, 4.433, 13.182], [2.191, 4.338, 13.26], [-2.265, 7.594, 13.277], [0.141, 9.278, 14.716], [0.14, 2.828, 14.769], [0.183, 12.389, 14.763], [0.187, 6.113, 14.677], [2.41, 5.995, 14.548], [-2.17, 2.722, 14.69], [-2.073, 9.046, 14.835], [-2.091, 5.889, 14.74], [-0.107, 4.564, 16.213], [-0.144, 7.627, 16.186], [-0.132, 10.847, 16.298], [-0.147, 1.262, 16.326], [2.056, 7.477, 16.17], [-2.373, 4.354, 16.256], [-2.414, 7.471, 16.32], [2.128, 4.396, 16.196], [-2.098, 5.923, 17.827], [-2.144, 9.088, 17.83], [2.429, 5.946, 17.664], [2.432, 9.041, 17.658], [0.205, 9.156, 17.673], [0.2, 12.371, 17.84], [0.133, 2.899, 17.777], [0.214, 6.097, 17.712], [-0.099, 1.215, 19.44], [-0.167, 4.552, 19.22], [-0.162, 7.637, 19.187], [-0.152, 10.689, 19.218], [2.074, 4.527, 19.252], [2.12, 7.563, 19.162], [-2.433, 4.311, 19.216], [-2.377, 7.476, 19.379]]}}, {"contact_face": "(100)", "contact_strains_percent": [1.7, -3.5], "area_angstrom2": 56.9, "formula": "Cd20N36Se12Ta32Te10", "electron_barrier_eV": 0.19, "hole_barrier_eV": 0.91, "interface_energy_J_per_m2": null, "k_mesh": [4, 4, 1], "largest_force_eV_per_angstrom": 0.153, "relaxation_settled": true, "thickest_mixed_layer_angstrom": 0.0, "contact_atoms": 68, "contact_atoms_over_3.6_angstrom_from_the_semiconductors": 48, "structure_from_the_learned_potential": {"lattice_angstrom": [[0.0, 6.324, 0.0], [-9.002, 0.0, 0.0], [-3.027, -1.635, 36.755]], "species": ["N", "N", "N", "N", "Ta", "Ta", "Ta", "Ta", "Ta", "Ta", "N", "N", "N", "N", "Ta", "N", "N", "N", "Ta", "N", "Ta", "Ta", "Cd", "Se", "Se", "Te", "Te", "Cd", "Cd", "Se", "Cd", "Se", "Cd", "Cd", "Te", "Cd", "Te", "Se", "Cd", "Se", "Cd", "Cd", "Te", "Cd", "Te", "Se", "Cd", "Se", "Cd", "Cd", "Te", "Cd", "Te", "Se", "Cd", "Se", "Cd", "Cd", "Cd", "Te", "Te", "Se", "Se", "Cd", "Ta", "Ta", "N", "N", "Ta", "N", "N", "N", "N", "Ta", "N", "Ta", "Ta", "N", "Ta", "Ta", "Ta", "Ta", "N", "N", "N", "N", "N", "N", "N", "N", "N", "N", "Ta", "Ta", "Ta", "Ta", "Ta", "Ta", "N", "N", "N", "N", "N", "N", "Ta", "Ta", "Ta", "Ta", "Ta", "Ta"], "cartesian_positions_angstrom": [[-2.274, 4.664, -14.948], [-5.237, 4.613, -14.86], [-2.254, 1.424, -14.86], [-8.275, 4.606, -14.868], [-0.777, 3.027, -15.083], [-3.749, 3.014, -15.077], [-0.709, -0.089, -15.073], [-3.818, -0.071, -15.042], [-6.76, -0.078, -15.011], [-6.75, 2.981, -14.969], [-5.286, 1.474, -14.834], [-8.24, 1.479, -14.878], [-0.898, 3.099, -12.971], [-3.62, 3.093, -12.964], [-2.26, 1.463, -12.847], [-6.763, 3.289, -12.854], [-6.762, 5.97, -12.79], [-3.646, 6.158, -12.897], [-5.184, 4.646, -12.729], [-0.871, 6.155, -12.916], [-8.346, 4.648, -12.726], [-2.262, 4.606, -12.321], [-6.761, 1.509, -11.61], [-4.209, 4.357, -10.416], [-0.31, 4.363, -10.418], [-2.253, 1.565, -9.497], [-6.757, 1.47, -8.902], [-4.385, -0.008, -8.654], [-0.123, -0.009, -8.645], [-4.434, 4.636, -6.628], [-6.754, 3.343, -6.717], [-0.075, 4.632, -6.626], [-2.258, 3.04, -6.968], [-4.501, 6.213, -4.5], [-6.751, 1.58, -4.5], [0.0, 6.213, -4.5], [-2.25, 1.58, -4.5], [-4.501, 4.744, -2.25], [-6.751, 3.273, -2.25], [0.0, 4.744, -2.25], [-2.25, 3.273, -2.25], [-4.501, 6.213, 0.0], [-6.751, 1.58, 0.0], [0.0, 6.213, 0.0], [-2.25, 1.58, 0.0], [-4.501, 4.744, 2.25], [-6.751, 3.273, 2.25], [0.0, 4.744, 2.25], [-2.25, 3.273, 2.25], [-4.501, 6.213, 4.5], [-6.751, 1.58, 4.5], [0.0, 6.213, 4.5], [-2.25, 1.58, 4.5], [-4.575, 4.629, 6.623], [-6.758, 3.04, 6.969], [0.065, 4.627, 6.621], [-2.256, 3.336, 6.723], [-4.622, -0.011, 8.644], [-8.886, -0.017, 8.643], [-2.253, 1.462, 8.908], [-6.758, 1.554, 9.489], [-4.82, 4.363, 10.416], [-8.716, 4.358, 10.419], [-2.266, 1.502, 11.616], [-6.765, 4.594, 12.326], [-3.85, 4.637, 12.728], [-8.154, 6.143, 12.918], [-2.267, 5.963, 12.794], [-0.678, 4.628, 12.733], [-5.385, 6.149, 12.908], [-2.265, 3.284, 12.866], [-8.141, 3.083, 12.974], [-5.4, 3.076, 12.953], [-6.771, 1.454, 12.856], [-3.736, 1.468, 14.831], [-2.266, 2.989, 14.99], [-2.286, -0.073, 14.993], [-0.79, 1.454, 14.884], [-8.293, -0.102, 15.072], [-5.236, -0.082, 15.059], [-8.29, 3.012, 15.092], [-5.249, 2.991, 15.06], [-3.795, 4.617, 14.867], [-6.779, 1.446, 14.866], [-0.755, 4.629, 14.876], [-6.753, 4.634, 14.954], [-8.318, 3.005, 17.462], [-5.259, 3.077, 17.383], [-2.261, 2.981, 17.4], [-8.26, -0.138, 17.411], [-5.3, -0.199, 17.416], [-2.272, -0.106, 17.353], [-6.84, 4.564, 17.152], [-3.713, 4.608, 17.075], [-0.791, 4.611, 17.087], [-6.755, 1.466, 17.099], [-3.825, 1.434, 17.106], [-0.746, 1.417, 17.133], [-6.76, 1.494, 19.322], [-3.781, 1.432, 19.33], [-0.781, 1.396, 19.415], [-6.783, 4.544, 19.392], [-3.749, 4.611, 19.316], [-0.787, 4.644, 19.36], [-5.213, 3.031, 19.608], [-2.261, 3.01, 19.672], [-8.34, 3.012, 19.688], [-5.298, -0.16, 19.658], [-2.31, -0.13, 19.632], [-8.223, -0.14, 19.65]]}, "structure_relaxed_in_r2scan": {"lattice_angstrom": [[0.0, 6.324, 0.0], [-9.002, 0.0, 0.0], [-3.004, -1.691, 36.968]], "species": ["N", "N", "N", "N", "Ta", "Ta", "Ta", "Ta", "Ta", "Ta", "N", "N", "N", "N", "Ta", "N", "N", "N", "Ta", "N", "Ta", "Ta", "Cd", "Se", "Se", "Te", "Te", "Cd", "Cd", "Se", "Cd", "Se", "Cd", "Cd", "Te", "Cd", "Te", "Se", "Cd", "Se", "Cd", "Cd", "Te", "Cd", "Te", "Se", "Cd", "Se", "Cd", "Cd", "Te", "Cd", "Te", "Se", "Cd", "Se", "Cd", "Cd", "Cd", "Te", "Te", "Se", "Se", "Cd", "Ta", "Ta", "N", "N", "Ta", "N", "N", "N", "N", "Ta", "N", "Ta", "Ta", "N", "Ta", "Ta", "Ta", "Ta", "N", "N", "N", "N", "N", "N", "N", "N", "N", "N", "Ta", "Ta", "Ta", "Ta", "Ta", "Ta", "N", "N", "N", "N", "N", "N", "Ta", "Ta", "Ta", "Ta", "Ta", "Ta"], "cartesian_positions_angstrom": [[-2.296, 4.806, -15.204], [-5.246, 4.636, -14.979], [-2.258, 1.384, -15.061], [-8.264, 4.566, -15.009], [-0.873, 3.118, -15.204], [-3.688, 3.097, -15.183], [-0.608, -0.046, -15.201], [-3.932, 0.002, -15.123], [-6.802, -0.049, -15.046], [-6.686, 3.015, -15.037], [-5.292, 1.534, -14.912], [-8.228, 1.608, -15.058], [-0.936, 3.19, -13.1], [-3.574, 3.192, -13.091], [-2.238, 1.488, -13.06], [-6.753, 3.312, -12.967], [-6.768, 6.024, -12.917], [-3.614, 6.161, -13.004], [-5.162, 4.694, -12.842], [-0.89, 6.16, -13.044], [-8.379, 4.689, -12.872], [-2.258, 4.656, -12.33], [-6.772, 1.555, -11.69], [-4.25, 4.38, -10.485], [-0.271, 4.382, -10.5], [-2.252, 1.602, -9.377], [-6.757, 1.464, -8.95], [-4.38, -0.013, -8.672], [-0.127, -0.022, -8.674], [-4.448, 4.642, -6.622], [-6.753, 3.335, -6.754], [-0.057, 4.64, -6.622], [-2.254, 3.085, -6.935], [-4.501, 6.213, -4.5], [-6.751, 1.58, -4.5], [0.0, 6.213, -4.5], [-2.25, 1.58, -4.5], [-4.501, 4.744, -2.25], [-6.751, 3.273, -2.25], [0.0, 4.744, -2.25], [-2.25, 3.273, -2.25], [-4.501, 6.213, 0.0], [-6.751, 1.58, 0.0], [0.0, 6.213, 0.0], [-2.25, 1.58, 0.0], [-4.501, 4.744, 2.25], [-6.751, 3.273, 2.25], [0.0, 4.744, 2.25], [-2.25, 3.273, 2.25], [-4.501, 6.213, 4.5], [-6.751, 1.58, 4.5], [0.0, 6.213, 4.5], [-2.25, 1.58, 4.5], [-4.564, 4.629, 6.614], [-6.757, 3.068, 6.946], [0.056, 4.63, 6.616], [-2.254, 3.336, 6.749], [-4.621, -0.029, 8.662], [-8.892, -0.041, 8.676], [-2.254, 1.454, 8.938], [-6.758, 1.568, 9.389], [-4.763, 4.354, 10.462], [-8.759, 4.331, 10.469], [-2.265, 1.492, 11.679], [-6.771, 4.604, 12.301], [-3.865, 4.637, 12.826], [-8.143, 6.101, 13.008], [-2.262, 5.968, 12.895], [-0.665, 4.636, 12.838], [-5.422, 6.107, 12.991], [-2.284, 3.259, 12.94], [-8.091, 3.141, 13.074], [-5.454, 3.141, 13.047], [-6.786, 1.431, 13.016], [-3.729, 1.457, 14.872], [-2.336, 2.951, 15.022], [-2.219, -0.118, 15.052], [-0.793, 1.556, 15.041], [-8.422, -0.105, 15.16], [-5.121, -0.046, 15.117], [-8.156, 3.064, 15.189], [-5.318, 3.016, 15.132], [-3.786, 4.589, 14.971], [-6.781, 1.329, 15.012], [-0.769, 4.497, 14.963], [-6.724, 4.745, 15.192], [-8.347, 3.099, 17.574], [-5.249, 3.246, 17.449], [-2.236, 3.074, 17.444], [-8.216, -0.061, 17.491], [-5.291, -0.098, 17.432], [-2.258, 0.078, 17.464], [-6.883, 4.6, 17.283], [-3.635, 4.761, 17.128], [-0.814, 4.744, 17.142], [-6.741, 1.6, 17.181], [-3.832, 1.599, 17.146], [-0.687, 1.487, 17.239], [-6.78, 1.609, 19.402], [-3.703, 1.516, 19.405], [-0.782, 1.471, 19.559], [-6.736, 4.621, 19.583], [-3.786, 4.66, 19.414], [-0.782, 4.799, 19.384], [-5.16, 3.012, 19.65], [-2.195, 3.141, 19.8], [-8.397, 3.176, 19.832], [-5.289, -0.026, 19.753], [-2.36, -0.089, 19.713], [-8.196, -0.025, 19.78]]}}, {"contact_face": "(110)", "contact_strains_percent": [2.4, 1.7], "area_angstrom2": 85.4, "formula": "Cd39N53Se19Ta47Te21", "electron_barrier_eV": -0.39, "hole_barrier_eV": 1.49, "interface_energy_J_per_m2": null, "rough_electron_barriers_at_the_semiconductors_upper_and_lower_faces_from_the_field_in_its_middle_eV": [-0.24, -0.54], "k_mesh": [4, 2, 1], "largest_force_eV_per_angstrom": 0.086, "relaxation_settled": true, "thickest_mixed_layer_angstrom": 0.0, "contact_atoms": 100, "contact_atoms_over_3.6_angstrom_from_the_semiconductors": 79, "structure_from_the_learned_potential": {"lattice_angstrom": [[4.501, 6.324, 0.0], [-9.002, 6.324, 0.0], [-2.947, -1.467, 43.513]], "species": ["Ta", "Ta", "Ta", "Ta", "Ta", "Ta", "N", "N", "N", "N", "N", "N", "Ta", "N", "N", "N", "N", "N", "N", "Ta", "Ta", "Ta", "Ta", "Ta", "N", "N", "N", "N", "Ta", "N", "Te", "Cd", "Cd", "Cd", "Te", "Te", "Cd", "Se", "Cd", "Se", "Se", "Cd", "Te", "Te", "Cd", "Te", "Cd", "Cd", "Se", "Cd", "Se", "Cd", "Se", "Cd", "Cd", "Te", "Cd", "Te", "Cd", "Te", "Se", "Cd", "Se", "Cd", "Se", "Cd", "Cd", "Te", "Cd", "Te", "Cd", "Te", "Se", "Cd", "Se", "Cd", "Se", "Cd", "Cd", "Te", "Cd", "Te", "Cd", "Te", "Se", "Cd", "Se", "Cd", "Se", "Cd", "Cd", "Cd", "Te", "Te", "Cd", "Te", "Cd", "Se", "Se", "Cd", "Cd", "Se", "Cd", "Te", "Cd", "Se", "Cd", "Te", "Te", "N", "Ta", "Ta", "Ta", "N", "N", "N", "Ta", "N", "N", "Ta", "Ta", "Ta", "Ta", "N", "N", "Ta", "N", "N", "Ta", "N", "N", "N", "N", "N", "N", "N", "N", "Ta", "Ta", "Ta", "Ta", "Ta", "Ta", "N", "N", "N", "N", "N", "N", "Ta", "Ta", "Ta", "Ta", "Ta", "Ta", "N", "N", "N", "N", "N", "N", "Ta", "Ta", "Ta", "Ta", "Ta", "Ta", "N", "N", "N", "N", "N", "N", "Ta", "Ta", "Ta", "Ta", "Ta", "Ta"], "cartesian_positions_angstrom": [[-7.23, 6.941, -18.468], [-1.28, 9.129, -18.354], [-2.754, 3.782, -18.342], [0.312, 4.935, -18.353], [3.379, 5.993, -18.245], [-4.322, 8.103, -18.261], [1.043, 2.767, -18.39], [-6.43, 4.871, -18.382], [-0.536, 6.991, -18.262], [-5.039, 10.156, -18.248], [-3.548, 5.894, -18.218], [-1.986, 1.712, -18.209], [-0.271, 2.449, -16.88], [-8.709, 6.622, -16.834], [-5.748, 7.496, -16.867], [-1.22, 4.27, -16.858], [-4.246, 3.139, -16.872], [-2.732, 8.459, -16.872], [1.885, 5.418, -16.803], [0.818, 7.29, -16.703], [-4.859, 5.062, -16.682], [-6.255, 9.933, -16.447], [-2.024, 6.13, -16.544], [-7.183, 7.008, -15.651], [1.219, 2.675, -15.574], [-0.505, 6.73, -15.452], [-6.517, 4.968, -15.455], [-3.517, 5.696, -15.392], [-3.023, 9.672, -15.358], [-4.872, 10.209, -15.126], [-1.974, 1.621, -14.155], [-4.948, 11.946, -13.509], [0.048, 6.61, -13.33], [-4.222, 6.199, -13.343], [-2.298, 8.309, -13.07], [-6.872, 7.136, -12.867], [-2.131, 3.153, -11.582], [0.004, 4.806, -11.43], [2.086, 3.119, -11.192], [-4.281, 4.703, -11.175], [-4.777, 11.0, -11.072], [-2.276, 10.067, -10.879], [-2.266, 1.648, -9.189], [-2.187, 7.991, -8.968], [0.016, 6.226, -9.043], [-6.77, 7.809, -8.924], [-4.389, 6.276, -8.944], [4.4, 6.256, -8.855], [-4.468, 4.752, -6.755], [-2.22, 9.63, -6.678], [-4.524, 11.03, -6.719], [2.217, 3.262, -6.725], [-0.011, 4.755, -6.814], [-2.248, 3.232, -6.786], [-4.501, 6.213, -4.5], [-2.25, 7.905, -4.5], [-4.501, 12.537, -4.5], [-6.751, 7.905, -4.5], [0.0, 6.213, -4.5], [2.25, 7.905, -4.5], [-4.501, 4.744, -2.25], [-2.25, 9.598, -2.25], [-4.501, 11.068, -2.25], [2.25, 3.273, -2.25], [0.0, 4.744, -2.25], [-2.25, 3.273, -2.25], [-4.501, 6.213, 0.0], [-2.25, 7.905, 0.0], [-4.501, 12.537, 0.0], [-6.751, 7.905, 0.0], [0.0, 6.213, 0.0], [2.25, 7.905, 0.0], [-4.501, 4.744, 2.25], [-2.25, 9.598, 2.25], [-4.501, 11.068, 2.25], [2.25, 3.273, 2.25], [0.0, 4.744, 2.25], [-2.25, 3.273, 2.25], [-4.501, 6.213, 4.5], [-2.25, 7.905, 4.5], [-4.501, 12.537, 4.5], [-6.751, 7.905, 4.5], [0.0, 6.213, 4.5], [2.25, 7.905, 4.5], [-4.537, 4.724, 6.765], [-2.286, 9.589, 6.733], [-4.497, 11.083, 6.764], [2.296, 3.192, 6.815], [0.018, 4.655, 6.651], [-2.274, 3.253, 6.755], [-0.032, 6.325, 8.674], [-8.86, 6.267, 8.955], [-2.37, 7.822, 8.943], [-2.193, 1.503, 8.98], [-4.621, 6.14, 9.033], [-6.703, 8.043, 9.251], [-2.191, 3.35, 11.038], [-0.122, 4.968, 10.926], [-4.567, 4.463, 11.15], [-2.369, 9.481, 11.15], [2.236, 3.759, 11.264], [-4.328, 11.217, 11.27], [-0.726, 5.848, 13.507], [-2.352, 8.111, 13.838], [-4.158, 12.192, 13.88], [-1.803, 3.45, 13.857], [-4.564, 4.154, 13.883], [-5.712, 6.862, 13.94], [2.003, 5.079, 13.939], [-3.403, 5.471, 16.176], [-4.105, 7.402, 16.188], [-2.701, 3.492, 16.256], [2.259, 3.692, 16.25], [-1.933, 10.756, 16.241], [1.179, 2.12, 16.28], [-4.902, 9.497, 16.262], [-1.159, 8.823, 16.296], [-0.421, 6.665, 16.295], [-1.908, 1.421, 16.34], [-7.085, 6.374, 16.359], [1.191, 6.99, 17.385], [-0.334, 1.718, 17.542], [-1.787, 5.934, 17.495], [-1.16, 3.826, 17.654], [-2.617, 8.031, 17.691], [-4.861, 4.82, 17.705], [-4.148, 12.245, 17.649], [1.822, 4.977, 17.732], [-3.498, 10.094, 17.536], [-5.579, 6.918, 17.71], [0.414, 9.009, 17.748], [-0.422, 6.548, 19.185], [1.014, 2.331, 19.226], [2.516, 7.595, 19.172], [-4.858, 9.729, 19.241], [-3.359, 5.575, 19.15], [-1.983, 10.81, 19.208], [3.422, 5.524, 19.147], [0.246, 4.394, 19.166], [-1.19, 8.694, 19.21], [-4.178, 7.676, 19.128], [-7.191, 6.632, 19.233], [-2.704, 3.421, 19.222], [-1.148, 3.627, 20.719], [-5.52, 6.886, 20.67], [0.4, 8.94, 20.738], [1.929, 4.753, 20.62], [-4.031, 12.109, 20.724], [-2.636, 7.87, 20.705], [-6.369, 8.997, 20.628], [-1.88, 5.785, 20.704], [-0.396, 1.549, 20.709], [-3.303, 10.032, 20.749], [-4.809, 4.764, 20.62], [1.148, 6.858, 20.7], [2.5, 7.649, 22.223], [-1.829, 10.876, 22.184], [-0.493, 6.603, 22.168], [1.056, 2.399, 22.153], [-4.969, 9.75, 22.194], [-3.495, 5.535, 22.253], [-7.131, 6.616, 22.178], [-2.674, 3.433, 22.264], [3.327, 5.523, 22.169], [-4.222, 7.625, 22.264], [-1.213, 8.692, 22.221], [0.313, 4.476, 22.114], [1.866, 4.72, 23.587], [-2.617, 7.864, 23.684], [-0.991, 3.705, 23.68], [-4.014, 12.121, 23.624], [-5.662, 6.83, 23.737], [0.406, 8.951, 23.672], [-3.305, 10.029, 23.66], [1.083, 6.839, 23.681], [-6.394, 8.987, 23.759], [-4.886, 4.747, 23.802], [-1.823, 5.814, 23.736], [-0.342, 1.603, 23.671]]}, "structure_relaxed_in_r2scan": {"lattice_angstrom": [[4.501, 6.324, 0.0], [-9.002, 6.324, 0.0], [-2.959, -1.527, 43.522]], "species": ["Ta", "Ta", "Ta", "Ta", "Ta", "Ta", "N", "N", "N", "N", "N", "N", "Ta", "N", "N", "N", "N", "N", "N", "Ta", "Ta", "Ta", "Ta", "Ta", "N", "N", "N", "N", "Ta", "N", "Te", "Cd", "Cd", "Cd", "Te", "Te", "Cd", "Se", "Cd", "Se", "Se", "Cd", "Te", "Te", "Cd", "Te", "Cd", "Cd", "Se", "Cd", "Se", "Cd", "Se", "Cd", "Cd", "Te", "Cd", "Te", "Cd", "Te", "Se", "Cd", "Se", "Cd", "Se", "Cd", "Cd", "Te", "Cd", "Te", "Cd", "Te", "Se", "Cd", "Se", "Cd", "Se", "Cd", "Cd", "Te", "Cd", "Te", "Cd", "Te", "Se", "Cd", "Se", "Cd", "Se", "Cd", "Cd", "Cd", "Te", "Te", "Cd", "Te", "Cd", "Se", "Se", "Cd", "Cd", "Se", "Cd", "Te", "Cd", "Se", "Cd", "Te", "Te", "N", "Ta", "Ta", "Ta", "N", "N", "N", "Ta", "N", "N", "Ta", "Ta", "Ta", "Ta", "N", "N", "Ta", "N", "N", "Ta", "N", "N", "N", "N", "N", "N", "N", "N", "Ta", "Ta", "Ta", "Ta", "Ta", "Ta", "N", "N", "N", "N", "N", "N", "Ta", "Ta", "Ta", "Ta", "Ta", "Ta", "N", "N", "N", "N", "N", "N", "Ta", "Ta", "Ta", "Ta", "Ta", "Ta", "N", "N", "N", "N", "N", "N", "Ta", "Ta", "Ta", "Ta", "Ta", "Ta"], "cartesian_positions_angstrom": [[-7.195, 6.947, -18.476], [-1.399, 9.112, -18.334], [-2.739, 3.817, -18.377], [0.352, 4.965, -18.359], [3.464, 6.039, -18.288], [-4.31, 8.085, -18.303], [1.078, 2.779, -18.364], [-6.382, 4.84, -18.399], [-0.628, 6.974, -18.2], [-5.059, 10.089, -18.284], [-3.554, 5.914, -18.135], [-2.096, 1.696, -18.167], [-0.314, 2.353, -16.963], [-8.674, 6.565, -16.848], [-5.715, 7.421, -16.911], [-1.21, 4.215, -16.856], [-4.293, 3.19, -16.941], [-2.772, 8.52, -16.847], [1.905, 5.438, -16.796], [0.831, 7.235, -16.738], [-4.811, 5.092, -16.631], [-6.272, 10.004, -16.502], [-1.93, 6.043, -16.555], [-7.179, 7.053, -15.667], [1.272, 2.66, -15.613], [-0.493, 6.699, -15.428], [-6.492, 4.984, -15.434], [-3.471, 5.648, -15.355], [-3.063, 9.733, -15.372], [-4.907, 10.269, -15.144], [-1.957, 1.602, -14.108], [-4.961, 11.925, -13.513], [0.046, 6.58, -13.345], [-4.18, 6.155, -13.339], [-2.316, 8.331, -13.136], [-6.86, 7.078, -12.868], [-2.106, 3.136, -11.589], [0.01, 4.804, -11.384], [2.066, 3.064, -11.259], [-4.268, 4.676, -11.13], [-4.795, 10.957, -11.046], [-2.281, 10.054, -10.962], [-2.256, 1.637, -9.158], [-2.2, 7.992, -8.989], [0.008, 6.226, -9.048], [-6.789, 7.798, -8.915], [-4.405, 6.262, -8.952], [4.394, 6.208, -8.871], [-4.47, 4.75, -6.738], [-2.221, 9.62, -6.71], [-4.526, 11.017, -6.696], [2.212, 3.259, -6.745], [-0.01, 4.761, -6.797], [-2.246, 3.244, -6.8], [-4.501, 6.213, -4.5], [-2.25, 7.905, -4.5], [-4.501, 12.537, -4.5], [-6.751, 7.905, -4.5], [0.0, 6.213, -4.5], [2.25, 7.905, -4.5], [-4.501, 4.744, -2.25], [-2.25, 9.598, -2.25], [-4.501, 11.068, -2.25], [2.25, 3.273, -2.25], [0.0, 4.744, -2.25], [-2.25, 3.273, -2.25], [-4.501, 6.213, 0.0], [-2.25, 7.905, 0.0], [-4.501, 12.537, 0.0], [-6.751, 7.905, 0.0], [0.0, 6.213, 0.0], [2.25, 7.905, 0.0], [-4.501, 4.744, 2.25], [-2.25, 9.598, 2.25], [-4.501, 11.068, 2.25], [2.25, 3.273, 2.25], [0.0, 4.744, 2.25], [-2.25, 3.273, 2.25], [-4.501, 6.213, 4.5], [-2.25, 7.905, 4.5], [-4.501, 12.537, 4.5], [-6.751, 7.905, 4.5], [0.0, 6.213, 4.5], [2.25, 7.905, 4.5], [-4.529, 4.728, 6.738], [-2.281, 9.602, 6.75], [-4.494, 11.093, 6.744], [2.299, 3.215, 6.822], [0.03, 4.673, 6.643], [-2.261, 3.268, 6.778], [0.012, 6.283, 8.733], [-8.892, 6.294, 8.94], [-2.338, 7.819, 8.923], [-2.195, 1.57, 9.016], [-4.598, 6.143, 9.025], [-6.697, 8.036, 9.218], [-2.122, 3.444, 11.108], [-0.076, 5.057, 11.017], [-4.542, 4.491, 11.119], [-2.348, 9.535, 11.103], [2.205, 3.759, 11.236], [-4.364, 11.215, 11.218], [-0.712, 5.809, 14.018], [-2.375, 8.113, 13.792], [-4.2, 12.208, 13.837], [-1.691, 3.351, 13.868], [-4.54, 4.126, 13.897], [-5.777, 6.879, 13.858], [2.05, 4.985, 13.963], [-3.452, 5.438, 16.021], [-4.121, 7.308, 16.153], [-2.779, 3.491, 16.218], [2.255, 3.649, 16.277], [-1.961, 10.707, 16.17], [1.154, 2.102, 16.253], [-4.908, 9.436, 16.276], [-1.204, 8.803, 16.24], [-0.52, 6.646, 16.283], [-1.954, 1.358, 16.337], [-7.101, 6.329, 16.29], [1.126, 6.936, 17.348], [-0.354, 1.685, 17.493], [-1.908, 5.794, 17.548], [-1.135, 3.74, 17.653], [-2.698, 8.1, 17.662], [-4.871, 4.776, 17.643], [-4.201, 12.262, 17.606], [1.797, 4.947, 17.712], [-3.576, 10.202, 17.49], [-5.596, 6.873, 17.619], [0.392, 8.958, 17.748], [-0.451, 6.48, 19.126], [0.957, 2.219, 19.169], [2.424, 7.492, 19.14], [-4.804, 9.664, 19.26], [-3.408, 5.552, 19.084], [-1.985, 10.686, 19.14], [3.438, 5.501, 19.15], [0.29, 4.37, 19.212], [-1.143, 8.608, 19.336], [-4.285, 7.646, 19.098], [-7.126, 6.552, 19.15], [-2.65, 3.372, 19.217], [-1.112, 3.549, 20.727], [-5.518, 6.806, 20.651], [0.487, 8.912, 20.765], [2.018, 4.695, 20.591], [-3.942, 12.102, 20.704], [-2.793, 7.801, 20.649], [-6.463, 8.873, 20.567], [-1.918, 5.669, 20.618], [-0.486, 1.438, 20.705], [-3.23, 10.0, 20.804], [-4.772, 4.686, 20.552], [1.091, 6.766, 20.68], [2.398, 7.514, 22.224], [-1.723, 10.8, 22.179], [-0.558, 6.433, 22.206], [1.029, 2.259, 22.16], [-4.914, 9.621, 22.164], [-3.452, 5.377, 22.231], [-7.028, 6.582, 22.186], [-2.588, 3.348, 22.288], [3.358, 5.471, 22.139], [-4.25, 7.53, 22.282], [-1.234, 8.562, 22.076], [0.377, 4.43, 22.025], [1.911, 4.666, 23.558], [-2.689, 7.835, 23.703], [-0.925, 3.697, 23.671], [-4.01, 12.084, 23.559], [-5.649, 6.717, 23.759], [0.398, 8.935, 23.636], [-3.233, 10.028, 23.67], [1.018, 6.777, 23.768], [-6.36, 8.889, 23.735], [-4.949, 4.622, 23.874], [-1.91, 5.728, 23.828], [-0.415, 1.503, 23.644]]}}], "notes_on_the_results": {"why_null": "Values of interface_energy_J_per_m2 and interface_energy_with_no_reservoir_J_per_m2 that aren't known to be sound are left out.", "notes": ["in cell 1 the two interfaces together are rich in the semiconductor's anions, as the search could choose among a face's endings and add atoms; a real contact with fewer to draw on could have another barrier", "at electron barriers under 0.14 eV the Fermi level is inside r²SCAN's own conduction band, whose electrons may hold the barrier up", "the search could add or remove atoms at the chemical potentials given, as if from a reservoir"]}, "run_times": ["structure search with the learned potential PET-MAD, 4 runs (110 to 195 atoms): 591 to 969 s each on 16 vCPUs (AMD EPYC).", "r²SCAN relaxation in our DFT code, 3 runs (110 to 179 atoms): 324 to 1,138 s each on 16 vCPUs (AMD EPYC).", "r²SCAN single point in our DFT code (115 atoms): 388 s on 16 vCPUs (AMD EPYC).", "r²SCAN single point in our DFT code (110 atoms): 164 s on 16 vCPUs (AMD EPYC).", "r²SCAN single point in our DFT code (179 atoms): 188 s on 60 vCPUs (AMD EPYC)."]}